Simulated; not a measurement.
{"formula": "ZnTe", "space_group": "F-43m", "property": "point defect", "of": {"defect": "Li on Zn's site"}, "method": {"name": "r²SCAN+rVV10 supercell at one k-point, searched from several starting structures in PBEsol, corrected for its size, and set against HSE06's band edges", "program": "VASP 6.6.1, with our DFT code for the band edges and the permittivity, and pydefect 0.10.1 for the correction", "known_error": "Twenty-four acceptors' levels were 0.26 eV from measured ones on average, and mostly too deep; formation energies were 0.5 eV off for Schottky and Frenkel pairs, nearly all in halides, and a like calculation of neutral oxygen vacancies was 0.8 eV off."}, "notes": ["Charges from +1 to −1 were calculated, in a supercell of 54 atoms whose images lie 12.9 Å apart. There, at one mean-value k-point, away from Γ, VASP relaxed six defect structures with PBEsol, and then, with r²SCAN+rVV10, the best at each charge that the defect held. A relaxation stops, often at its first step in the second functional, once it is predicted to gain under 4 meV more in the first or 8 meV in the second, and that gain is counted. One that runs out of steps may have up to 50 meV left. The size correction (after Kumagai and Oba) uses a static permittivity of 10.3.", "Only the nearest neighbours are listed, so longer bonds may be left out.", "The remaining notes are on the crystal's structure and ground state.", "The gap in r²SCAN+rVV10 is typically 20 to 30% too narrow, by our tests.", "With spin–orbit coupling a gap in r²SCAN+rVV10 is usually too narrow, so it needn't be nearer the real one than the gap without."], "structure": {"cell": {"a": 6.082}, "sites": [["Zn", "4a", 0, 0, 0], ["Te", "4c", 0.25, 0.25, 0.25]], "relaxed_in": "r²SCAN+rVV10", "starting_structure": "a calculated one from the Materials Project"}, "values": {"host_band_gap_eV": 2.32, "stable_charges": [0, -1], "transition_levels": [{"charges": "0/-1", "above_valence_band_eV": 0.07, "below_conduction_band_eV": 2.25, "kind": "shallow acceptor"}], "formation_energy_with_fermi_level_at_valence_band_top_eV": {"0": 0.91, "-1": 0.98}, "formation_energy_with_fermi_level_in_mid_gap_eV": -0.18, "growth_for_these_energies": {"favours_the_defect": "most", "chemical_potentials_from_elements_at_0_K_eV": {"Li": -1.77, "Zn": -1.07}, "in_equilibrium_with": ["elemental Te", "solid Li₂Te from the Materials Project"]}}, "measured": ["Measured on ZnTe (F-43m): defect level above the valence band 60.5 meV (for Li, acceptor).", "Measured on ZnTe (F-43m): defect level above the valence band 0.06 eV (for Li, acceptor, Zn site, ionization energy).", "Measured on ZnTe (F-43m): defect level above the valence band 58 meV (for Li, acceptor, cation site)."], "ground_state": {"method": "r²SCAN+rVV10", "program": "our DFT code", "energy_above_hull_meV_per_atom": 0, "magnetic_order": "none"}, "notes_on_the_results": {"notes": ["Aligned by the mean electrostatic potential, HSE06's valence-band top lies 0.26 eV below r²SCAN+rVV10's, and its conduction-band bottom 0.22 eV above r²SCAN+rVV10's, whose gap is 1.84 eV with the supercell's settings. These values leave out spin–orbit coupling, which narrows the ground state's gap by 0.28 eV. Unless it is said below, a deep level stays put while those edges move, so its depth changes by that edge's shift.", "The level (0/−1) is shallow: no deeper state of its hole was found by a search that began in PBEsol, and a hydrogen-like model with a calculated band mass of 0.53 free-electron masses binds it by roughly 0.068 eV.", "At a charge of −1, it has 4 Te at 2.64 Å, where Zn had 4 Te at 2.63 Å.", "With the Fermi level less than 1.34 eV below the conduction-band bottom its energy is below zero, so it would form until it had pushed the Fermi level back.", "The remaining notes are on the crystal's structure and ground state.", "The crystal's relaxation began in space group P3_1 with 6 atoms in the primitive cell, and ended within 0.03 Å of the higher symmetry of space group F-43m."]}, "run_times": {"this_property": ["Our DFT code, r²SCAN single point, 2 runs (2 atoms): 4 s (6×6×6 k-mesh) and 6 s (9×9×9 k-mesh) on 4 vCPUs.", "Our DFT code, r²SCAN single point with band energies, 3 runs (2 atoms): from 5 s (7×7×7 k-mesh, bands at 4 k-points) to 7 s (6×6×6 k-mesh, bands at 45 k-points) on 4 vCPUs (AMD EPYC), summing to 18 s.", "Our DFT code, HSE06 single point with band energies (2 atoms, 6×6×6 k-mesh, bands at 3 k-points): 13 s on 16 vCPUs (AMD EPYC).", "Our DFT code, r²SCAN DFPT Γ-point phonons, permittivity and Born charges with their ground state (2 atoms, 7×7×7 k-mesh, further k-points of its own for the field's response): 16 s on 4 vCPUs (AMD EPYC).", "pydefect, finite-size charge corrections, 5 runs: 2 s each on 4 vCPUs (Intel Xeon), summing to 10 s.", "Its runs, timed or not, include those on the perfect crystal, and any on an element, but not those behind its hull of competing phases."]}}